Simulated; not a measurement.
{"formula": "BaIr2SnSb", "space_group": "P2_1/m", "property": "Mössbauer parameters", "of": {"nucleus": "193Ir"}, "method": {"name": "r²SCAN", "program": "dft", "known_error": "These runs use's own PAW data, which differ from the ground state's."}, "notes": ["Spin–orbit coupling is left out, which can move the gradients at and beside Ir, Sn and Sb. In our tests it moved some heavy elements' by next to nothing, and Bi's in Bi₂Se₃ by over half."], "structure": {"cell": {"a": 4.74, "b": 4.597, "c": 10.7, "beta": 91.88}, "sites": [["Ba", "2e", 0.2369, 0.25, 0.2472], ["Ir", "2e", 0.2632, 0.25, 0.6295], ["Ir", "2e", 0.8134, 0.25, 0.0059], ["Sn", "2e", 0.7528, 0.25, 0.5021], ["Sb", "2e", 0.295, 0.25, 0.8812]], "relaxed_in": "r²SCAN", "starting_structure": "a calculated one from the Open Quantum Materials Database"}, "values": {"sites": {"Ir1": {"isomer_shift_mm_per_s": 0.13, "quadrupole_splitting_mm_per_s": 1.51, "Vzz_1e21_V_per_m2": 9.05, "asymmetry": 0.71, "Vzz_axis": "along b"}, "Ir2": {"isomer_shift_mm_per_s": -0.53, "quadrupole_splitting_mm_per_s": 2.57, "Vzz_1e21_V_per_m2": 16.3, "asymmetry": 0.37, "Vzz_axis": "at 71° to its shortest bond (to Sb)"}}, "mean_isomer_shift_mm_per_s": -0.2}, "ground_state": {"method": "r²SCAN", "program": "dft", "energy_above_hull_meV_per_atom": 76, "magnetic_order": "none"}, "notes_on_the_results": {"notes": ["The parameters are for atoms at rest. Velocities are for the γ ray of 73 keV. The splitting has the sign of eQVzz, for the ground level's tabulated quadrupole moment Q of +751 mb (Stone, IAEA, INDC(NDS)-0833, 2021). A site's number counts its element's sites in the structure's order.", "By Löwdin's projections in the DFT code, Ir1's d orbitals hold 8.26 electrons, and dxy + dx²−y² − (dxz + dyz)/2 − dz² is +0.01, with z along the axis of Vzz; Ir2's d orbitals hold 8.22 electrons, and dxy + dx²−y² − (dxz + dyz)/2 − dz² is −0.15, with z along the axis of Vzz. These counts move charge from anions to cations, so they compare only between sites with like neighbours, and to about 0.03 electron. A positive imbalance makes Vzz more positive, but uneven p orbitals, which aren't counted, often outweigh it.", "The isomer shift is against Ir metal, from the density at the nucleus by a straight line that is fitted to the measured shifts of 7 sites. So few sites make the known error itself unsure, and five of them are complex ions, which we calculated in salts of our own choice."]}, "run_times": {"this_property": ["r²SCAN single point with electric field gradients (10 atoms, 1,690 k-points): 48 s on 16 vCPUs (Intel Xeon).", "r²SCAN single point with electric field gradients on a coarser k-mesh as a check (10 atoms, 784 k-points): 3.0 min on 4 vCPUs (Intel Xeon).", "r²SCAN single point (10 atoms, 384 k-points): 18 s on 16 vCPUs (AMD EPYC).", "Together these used 30 vCPU-minutes."]}}